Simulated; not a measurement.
{"formula": "AgBi5S8", "space_group": "F-43m", "property": "infrared spectrum", "method": {"name": "r²SCAN+rVV10, from the harmonic vibrations at Γ and the Born charges, with the response to a field in r²SCAN", "program": "dft", "known_error": "In our tests of r²SCAN on 200 measured infrared and Raman lines of 41 crystals, half of the frequencies were within 1.6% and nine in ten within 7%, soft ones worst, but no intensity was compared with a measurement."}, "notes": ["By symmetry, the optical modes are 3A1 + 3E, seen in Raman spectra alone; 7T2, seen in both Raman and infrared spectra; and 3T1, seen in neither.", "Only a few kinds of bond are examined in naming a mode's motion, so it may also stretch others.", "The lines are at their harmonic, transverse frequencies. Stability away from Γ wasn't calculated. Intensities are areas, averaged over directions and for a mole of the formula as it's written. A relative one has the largest as 100, and is null where symmetry forbids the line. Only the main shares of the kinetic energy are given.", "The values leave out spin–orbit coupling.", "The remaining notes are on the crystal's structure and ground state.", "r²SCAN+rVV10 puts Cu's and Ag's filled d levels too high, so such a compound's gap is typically 0.6 to 1.1 eV too narrow, and can close.", "With spin–orbit coupling a gap in r²SCAN+rVV10 is usually too narrow, so it needn't be nearer the real one than the gap without."], "structure": {"cell": {"a": 11.561}, "sites": [["Ag", "4a", 0, 0, 0], ["Bi", "4c", 0.25, 0.25, 0.25], ["Bi", "16e", 0.6295, 0.6295, 0.6295], ["S", "16e", 0.3829, 0.3829, 0.3829], ["S", "16e", 0.87, 0.87, 0.87]], "relaxed_in": "r²SCAN+rVV10", "starting_structure": "a calculated one from the Alexandria database"}, "values": {"infrared_active_lines": 7, "strongest_line_cm-1": 219, "its_intensity_km_per_mol": 4489, "total_intensity_km_per_mol": 7973, "highest_polar_longitudinal_frequency_cm-1": 278, "lines": [{"frequency_cm-1": 32, "symmetry": "T1", "relative_intensity": null, "raman_active": false, "kinetic_energy": "Bi 91%"}, {"frequency_cm-1": 47, "symmetry": "T2", "relative_intensity": 0, "raman_active": true, "kinetic_energy": "Bi 64%, Ag 25%"}, {"frequency_cm-1": 56, "symmetry": "E", "relative_intensity": null, "raman_active": true, "kinetic_energy": "Bi 100%"}, {"frequency_cm-1": 64, "symmetry": "T2", "relative_intensity": 0, "raman_active": true, "kinetic_energy": "Ag 58%, Bi 36%"}, {"frequency_cm-1": 108, "symmetry": "T2", "relative_intensity": 53, "raman_active": true, "kinetic_energy": "S 51%, Bi 45%", "motion": "stretches Bi–S"}, {"frequency_cm-1": 117, "symmetry": "T2", "relative_intensity": 14, "raman_active": true, "kinetic_energy": "Bi 58%, S 37%"}, {"frequency_cm-1": 118, "symmetry": "T1", "relative_intensity": null, "raman_active": false, "kinetic_energy": "S 91%", "motion": "stretches Bi–S"}, {"frequency_cm-1": 126, "symmetry": "A1", "relative_intensity": null, "raman_active": true, "kinetic_energy": "Bi 94%"}, {"frequency_cm-1": 132, "symmetry": "E", "relative_intensity": null, "raman_active": true, "kinetic_energy": "S 100%", "motion": "stretches Bi–S"}, {"frequency_cm-1": 195, "symmetry": "T1", "relative_intensity": null, "raman_active": false, "kinetic_energy": "S 100%", "motion": "stretches Bi–S"}, {"frequency_cm-1": 208, "symmetry": "E", "relative_intensity": null, "raman_active": true, "kinetic_energy": "S 100%", "motion": "stretches Bi–S"}, {"frequency_cm-1": 219, "symmetry": "T2", "relative_intensity": 100, "raman_active": true, "kinetic_energy": "S 86%", "motion": "stretches Bi–S"}, {"frequency_cm-1": 225, "symmetry": "T2", "relative_intensity": 9, "raman_active": true, "kinetic_energy": "S 97%", "motion": "stretches Bi–S"}, {"frequency_cm-1": 259, "symmetry": "T2", "relative_intensity": 1, "raman_active": true, "kinetic_energy": "S 95%", "motion": "stretches Bi–S"}, {"frequency_cm-1": 261, "symmetry": "A1", "relative_intensity": null, "raman_active": true, "kinetic_energy": "S 95%", "motion": "stretches Bi–S"}, {"frequency_cm-1": 314, "symmetry": "A1", "relative_intensity": null, "raman_active": true, "kinetic_energy": "S 100%", "motion": "stretches Bi–S"}]}, "ground_state": {"method": "r²SCAN+rVV10", "program": "dft", "energy_above_hull_meV_per_atom": 65, "magnetic_order": "none"}, "notes_on_the_results": {"notes": ["The Born charges, as means over directions and each element's atoms, are 1.44 for Ag, 4.35 for Bi and −2.90 for S. A line's dipole needn't follow from the mean Born charges, since their principal values run from 3.54 to 6.52 for Bi and from −4.30 to −2.15 for S. A flat surface's strongest phonon polariton, at which the permittivity is −1, lies at 273 cm⁻¹."]}, "run_times": {"this_property": ["r²SCAN+rVV10 finite-difference Γ-point phonons with their ground state (14 atoms, 4×4×4 k-mesh): 56 s on 16 vCPUs (AMD EPYC).", "r²SCAN DFPT permittivity and Born charges with their ground state (14 atoms, 4×4×4 k-mesh, further k-points of its own for the field's response): 13 s on 16 vCPUs (AMD EPYC).", "Together these used 18 vCPU-minutes."]}}